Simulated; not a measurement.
{"formula": "BaCaPd", "space_group": "P2_1/m", "property": "orbital make-up of the electronic states", "method": {"name": "r²SCAN, with Löwdin's projections of the states", "program": "our DFT code", "known_error": "In our tests on 61 crystals, our DFT code and VASP agreed within 0.05 eV on a centre and 1 point on a share nine times in ten, but another choice of orbitals often changes a share by 10 to 60% of itself, and typically moves a centre by 0.1 eV, or by 0.3 for an early metal's d and 0.7 for a metal's p."}, "notes": ["Our DFT code projects the states on free atoms' orbitals, made orthogonal by Löwdin's method, and our own script averages over energy, so counts and shares are approximate.", "A shell's centre is the mean energy of the middle 80% of its filled states, over all its element's atoms, and its marks are the means around their 10% and 90% points. Its count includes its share of the bonds, so a formally empty shell has one too.", "Energies are from the Fermi level, and states are counted down to −12 eV, or −17 for Ba 5p. A shell may have gaps between its marks, so its centre is a mean and needn't be a level. Weight in a distant band can pull a mark far out, and the centre too.", "Densities of states are of both spins, and are converged to about 5%, except beside narrow peaks and in dips. Those at the Fermi level are averaged over about 0.1 eV, so beside a steep edge they take in its tail.", "The rest of the states lies in shells that aren't named, such as most elements' outer s, or in no orbital, as between the atoms. Most metals' empty p shells aren't projected on, so their neighbours' counts and shares take in part of that weight.", "The empty d shells of Ba and Ca are projected on for the shares, and not for the counts.", "The d shells of Ba and Ca are wide enough to take in part of the neighbours' states, so their weight at the Fermi level can be too high.", "These states are calculated without spin–orbit coupling, which would split Ba 5p."], "structure": {"cell": {"a": 5.82, "b": 5.533, "c": 6.504, "beta": 99.96}, "sites": [["Ba", "2e", 0.2145, 0.25, 0.3982], ["Ca", "2e", 0.6992, 0.25, 0.9969], ["Pd", "2e", 0.1675, 0.25, 0.8642]], "relaxed_in": "r²SCAN", "starting_structure": "a calculated one from the Alexandria database"}, "values": {"filled_shells": {"Ba 5p": {"electrons_per_atom": 6.0, "centre_eV": -14.31, "lower_mark_eV": -14.5, "upper_mark_eV": -14.1}, "Pd 4d": {"electrons_per_atom": 9.7, "centre_eV": -2.79, "lower_mark_eV": -3.1, "upper_mark_eV": -2.5}}, "states_at_the_fermi_level_per_eV_per_atom": 0.44, "mean_states_per_eV_per_atom_in_ranges_from_the_fermi_level": {"−1.5 to 0 eV": 0.44, "−0.3 to 0 eV": 0.61, "0 to 0.3 eV": 0.44, "0 to 1.5 eV": 0.9}, "shares_at_the_fermi_level_percent": {"Ba 5d": 44, "Ca 3d": 20, "Pd 4d": 4, "the rest": 32}, "states_at_the_fermi_level_per_eV_per_atom_of_its_element": {"Ba 5d": 0.59, "Ca 3d": 0.26, "Pd 4d": 0.057}}, "ground_state": {"method": "r²SCAN", "program": "our DFT code", "energy_above_hull_meV_per_atom": 68, "magnetic_order": "none"}, "notes_on_the_results": {"notes": ["Within 1.5 eV of the Fermi level the density of states, per eV and atom and averaged over about 0.1 eV, is highest (1.36) at +0.90 eV. Within 1.5 eV of the Fermi level it is lowest (0.014) at −1.40 eV."]}, "run_times": {"this_property": ["Our DFT code, r²SCAN single point with density of states, 2 runs (6 atoms, 252 k-points, 1,440-point k-mesh for the density of states): 19 to 26 s each on 16 vCPUs (AMD EPYC).", "Of these, the runs added for the analysis of the shells (methods run: r²SCAN) used 6.9 vCPU-minutes.", "Of these, the runs added for the analysis of the Fermi level (methods run: r²SCAN) used 5.1 vCPU-minutes.", "A calculation may also rest on runs that weren't added for it."]}}